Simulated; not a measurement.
{"formula": "Ta4GaP", "space_group": "P4/mcc", "property": "electric field gradients and quadrupole couplings", "method": {"name": "r²SCAN", "program": "dft", "known_error": "In our tests on 74 crystals, 83 quadrupole couplings of various elements lay typically 10% from the measured ones, and within 25% four times in five, though small ones can be far off."}, "notes": ["The gradients are for atoms at rest. Vzz is the tensor's principal value of largest size. A coupling is the size of eQVzz/h, for the isotope's tabulated quadrupole moment Q (Stone, IAEA, INDC(NDS)-0833, 2021).", "Spin–orbit coupling is left out, which can move the gradients at and beside Ta. In our tests it moved some heavy elements' by next to nothing, and Bi's in Bi₂Se₃ by over half."], "caution": "Some of these results are doubtful; see the notes after them.", "values": {"sites": {"Ta": {"Vzz_1e21_V_per_m2": 11.2, "asymmetry": 0.75, "isotope": "181Ta", "quadrupole_coupling_size_MHz": 859, "highest_NQR_line_MHz": 173}, "Ga": {"Vzz_1e21_V_per_m2": 7.14, "asymmetry": 0.0, "Vzz_axis": "along c (towards a neighbouring Ga)", "isotope": "69Ga", "quadrupole_coupling_size_MHz": 29.5, "highest_NQR_line_MHz": 14.8}, "P": {"Vzz_1e21_V_per_m2": 6.69, "asymmetry": 0.0}}}, "structure": {"cell": {"a": 6.138, "c": 5.121}, "sites": [["Ta", "8m", 0.1732, 0.3487, 0], ["Ga", "2a", 0, 0, 0.25], ["P", "2c", 0.5, 0.5, 0.25]], "relaxed_in": "r²SCAN", "starting_structure": "a calculated one from the Alexandria database"}, "ground_state": {"method": "r²SCAN", "program": "dft", "energy_above_hull_meV_per_atom": 50, "magnetic_order": "none"}, "notes_on_the_results": {"notes": ["By Löwdin's projections, Ga's p orbital along the axis of Vzz holds 0.74 electrons, and the two across it 0.97 each on average. These counts move charge from anions to cations, so they compare only between sites with like neighbours, and to about 0.03 electron. In our tests such counts followed large changes of a gradient, but not always those of about 10%.", "At Ta and P, a coarser mesh of k-points may change the gradient by up to a quarter, or by 0.04 × 10²¹ V/m² where it is small.", "The remaining notes are on the crystal's structure and ground state.", "Spin–orbit coupling takes the ground state's density of states at the Fermi level from 0.48 to 0.37 per eV per atom."]}, "run_times": {"this_property": ["r²SCAN single point with electric field gradients (12 atoms, 1,008 k-points): 9 s on 16 vCPUs (AMD EPYC).", "r²SCAN single point with electric field gradients (12 atoms, 448 k-points): 16 s on 4 vCPUs (AMD EPYC).", "r²SCAN single point (12 atoms, 448 k-points): 25 s on 4 vCPUs (AMD EPYC).", "Together these used 5.1 vCPU-minutes."]}}